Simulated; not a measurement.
{"film": "hydrogenated amorphous silicon, with 10% H", "guest": "Sn", "method": "Plane-wave PAW DFT in our DFT code, at Γ, in fixed periodic cells with one added atom of the guest. Many starts were proposed by a learned potential, and r²SCAN found every structure here, with a cutoff of 330 eV, coarse grids and a held total spin. Energies are single points at those structures, with a free spin and the program's search for lower electronic states, in r²SCAN, r²SCAN+rVV10 and PBEsol at 570 eV, and in HSE06 and DD-PBE0 at 510 eV. (The cutoffs are smooth, and the program's warnings quote their upper ends, 10% higher.) Another method may prefer another site, spin or path than r²SCAN's. DD-PBE0 is PBE0 with 1/ε∞ of exact exchange, here 0.09. A full shell with a wide gap was tested for a magnetic state only in r²SCAN. There is no spin–orbit coupling, and no thermal or zero-point term. A cell's highest filled and lowest empty Kohn–Sham levels are given where they lie at the guest, shifted for its images, which can put them outside the gap.", "cells": "The film is modelled by 6 periodic cells, with no surface, which were chosen from 20 for a low energy, a wide gap and few dangling bonds. First learned NEP potentials quenched them from the melt at a median rate of about 20 K/ps and a chosen density, with springs against gas molecules, and the learned PET-MAD-S 1.6 annealed those. r²SCAN, in an earlier build of our DFT code, then aged each by keeping whichever of over 100 local disturbances lowered it, and r²SCAN+rVV10 relaxed it to zero stress. This record uses 3 of them.", "check_against_measurements": "We found no measured energy of solution or charge level to check these against. Ten ions' bonds in silica, two silicate glasses and As₂Se₃ were a mean of 3.7% from those in X-ray absorption, and mostly too long, which missed our mark of 3%. The measured ions have compensating charges nearby, which these lack, and six are in a glass of another composition.", "known_errors": "Cells scatter by a median 0.14 eV, and in 10 trials another seed's first search moved the stablest energy by a mean of 0.15 eV (each about 6% of a typical one), and at worst by 0.65 eV. In cells four times as large, 9 energies at charge +1 moved by a mean of 0.02 eV (about 1%), 16 at +2 by 0.10 eV (2%), and 10 at higher charges by 0.25 eV (5%), and at worst by 0.53 eV. About a tenth of charged sites have a potential that is centred away from the guest, and can be further off. VASP's r²SCAN, at the same structures, differed from 21 energies of solution by a mean of 0.04 eV (1.5%). A search twice as hard found a site over 0.1 eV lower for 16 of 81 charges, and ended that much higher for 3. Real films have rarer and deeper sites, and other defects, than a few small cells do, and their density may differ.", "film_alone": {"atoms_in_a_cell": {"H": 12, "Si": 108}, "density_g_per_cm3": 2.16, "r²SCAN_permittivity_at_Γ_as_a_median_of_three_cells": {"static": 11.52, "optical": 11.04}, "gap_at_Γ_eV": {"r²SCAN": 1.27, "r²SCAN+rVV10": 1.26, "PBEsol": 1.04, "HSE06": 1.65, "DD-PBE0": 1.51}}, "definitions": "An energy of solution is that of moving one atom from its own crystal (white (β) Sn, relaxed in each semilocal method on a dense mesh), or from the vacuum, to the lowest site found in a cell. Any electrons go to or from the middle of that method's gap. A real contact sets another Fermi level, and each eV higher adds the charge × 1 eV, so a negative energy needn't mean that the metal dissolves. A charge is the whole cell's, and needn't be the guest's oxidation state. Its images are corrected by Kumagai and Oba's scheme. Charges from 0 to +4 were tried. A learned potential relaxed over 100 starts in a cell, in its voids and its bonds, and at each charge r²SCAN relaxed the lowest few and some others. The guest replaces no atom, so a slow reaction with the film could end lower. A charge has values only if r²SCAN leaves no loose electron, hole or spin in the film in at least half of the cells, though the film's own bonds may take up or give a pair of electrons. A level under 0 or over the gap lies in a band. Two of the film's atoms count as bonded up to 0.33 Å over their covalent radii's sum, unless both are Si, Ge, B or P and they share two or more N, O or C neighbours. A bond is listed as broken or made only if their distance also changes by over 0.5 Å, and a metal's contacts with metals, Si or Ge aren't listed.", "stablest_charge_at_mid-gap": {"r²SCAN": "0", "r²SCAN+rVV10": "0", "PBEsol": "0", "HSE06": "0", "DD-PBE0": "0"}, "its_mean_energy_of_solution_eV": {"from_its_crystal": {"r²SCAN": 0.0, "r²SCAN+rVV10": -0.1, "PBEsol": -0.05}, "from_the_free_atom": {"r²SCAN": -3.13, "r²SCAN+rVV10": -3.49, "PBEsol": -3.61, "HSE06": -2.99, "DD-PBE0": -2.95}}, "references'_moments_μB": {"the_free_atom": 2.0}, "mean_charge_levels_over_the_valence_edge_eV": {"r²SCAN": {"+2/0": 0.16}, "r²SCAN+rVV10": {"+2/0": 0.17}, "PBEsol": {"+2/0": 0.09}, "HSE06": {"+2/0": 0.34}, "DD-PBE0": {"+2/0": 0.32}}, "methods_agree_on": {"the_stablest_charge": true, "the_sign_from_its_crystal": true, "the_sign_from_the_free_atom": true}, "by_charge": {"0": {"mean_from_its_crystal_eV": {"r²SCAN": 0.0, "r²SCAN+rVV10": -0.1, "PBEsol": -0.05}, "mean_from_the_free_atom_eV": {"r²SCAN": -3.13, "r²SCAN+rVV10": -3.49, "PBEsol": -3.61, "HSE06": -2.99, "DD-PBE0": -2.95}, "r²SCAN_lowest_sites": {"cell 1": {"from_its_crystal_eV": -0.07, "film's_bonds_changed": {"broken": {"Si–Si": 6}, "made": {"Si–Si": 4}}, "neighbours_Å": "Si 2.59, Si 2.69, Si 2.69, Si 2.70", "cell's_moment_μB": 0, "atoms_within_3.6_Å_of_the_guest_xyz": "Si 0.48 2.54 0.15; Si 0.46 -2.62 0.36; Si -0.24 -0.09 2.68; Si -1.97 0.30 -1.83; Si -1.54 2.64 1.43"}, "cell 2": {"from_its_crystal_eV": 0.58, "film's_bonds_changed": {"broken": {"Si–Si": 1}}, "neighbours_Å": "Si 2.59, Si 2.70, Si 2.96, Si 3.06", "cell's_moment_μB": 0, "atoms_within_3.6_Å_of_the_guest_xyz": "Si 0.38 2.45 0.76; Si 2.68 -0.11 0.31; Si -2.23 -0.55 1.87; Si 0.13 0.88 -2.92; Si 1.01 2.57 -1.47; Si 2.29 -2.36 0.02; Si -0.19 -1.08 3.14; Si 0.63 -2.97 -1.53"}, "cell 3": {"from_its_crystal_eV": -0.51, "film's_bonds_changed": {"broken": {"Si–Si": 3}, "made": {"Si–Si": 1}}, "neighbours_Å": "Si 2.63, Si 2.63, Si 2.68, Si 2.69", "cell's_moment_μB": 0, "atoms_within_3.6_Å_of_the_guest_xyz": "Si 0.80 2.39 0.73; Si 0.05 -0.44 2.59; Si 1.92 -1.08 -1.52; Si -1.75 0.56 -1.97; H -0.59 0.97 -2.84; H -2.44 -1.82 1.52; Si -2.27 -0.79 2.58"}}}, "+2": {"mean_from_its_crystal_eV": {"r²SCAN": 0.94, "r²SCAN+rVV10": 0.81, "PBEsol": 0.82}, "mean_from_the_free_atom_eV": {"r²SCAN": -2.18, "r²SCAN+rVV10": -2.58, "PBEsol": -2.74, "HSE06": -2.03, "DD-PBE0": -2.07}, "r²SCAN_lowest_sites": {"cell 1": {"from_its_crystal_eV": 0.79, "charge_correction_in_that_eV": 0.39, "film's_bonds_changed": {"broken": {"Si–Si": 2}, "made": {"Si–Si": 1}}, "neighbours_Å": "Si 2.57, Si 2.69, Si 2.74, Si 2.81", "cell's_moment_μB": 0, "atoms_within_3.6_Å_of_the_guest_xyz": "Si -1.61 -1.59 1.23; Si 0.71 1.81 1.86; Si 0.07 -1.33 -2.39; Si -2.78 0.30 0.19; Si 2.72 0.58 1.85; Si -2.18 2.41 -0.88; Si 1.86 -1.57 2.46"}, "cell 2": {"from_its_crystal_eV": 1.02, "charge_correction_in_that_eV": 0.32, "film's_bonds_changed": {"broken": {"Si–Si": 1}, "made": {"Si–Si": 1}}, "neighbours_Å": "Si 2.61, Si 2.75, Si 2.86, Si 3.01", "cell's_moment_μB": 0, "atoms_within_3.6_Å_of_the_guest_xyz": "Si 1.90 0.76 1.62; Si 0.29 -2.68 -0.54; Si -0.83 -2.25 1.56; Si -2.40 -0.34 1.79; Si -1.10 2.83 -1.21; Si 2.92 1.70 -0.27; Si 2.68 -2.18 -0.57; Si -2.24 1.15 -2.49; Si -1.82 1.92 2.36; Si 0.52 2.53 2.46; Si 1.27 3.13 -1.21"}, "cell 3": {"from_its_crystal_eV": 1.02, "charge_correction_in_that_eV": 0.37, "film's_bonds_changed": {"broken": {"Si–Si": 5}, "made": {"Si–Si": 5}}, "neighbours_Å": "H 2.24, Si 2.67, Si 2.72", "cell's_moment_μB": 0, "atoms_within_3.6_Å_of_the_guest_xyz": "H -0.40 2.08 -0.74; Si 2.29 0.37 -1.32; Si 0.57 1.56 2.15; H -2.07 0.16 1.91; H -0.39 -2.91 0.64; Si -1.76 2.14 -1.45; H -0.09 -1.98 -2.74; H -2.70 -1.58 1.44; Si -1.76 1.28 2.86"}}}}, "charges_with_no_value": {"+1": "In r²SCAN a hole lies in the film, or in a new bond between its anions, in most or all of the cells.", "+3": "In r²SCAN a hole lies in the film, or in a new bond between its anions, in most or all of the cells.", "+4": "In r²SCAN a hole lies in the film, or in a new bond between its anions, in most or all of the cells."}, "doubts": ["Some of these results are doubtful; see the notes after them."], "notes_on_the_results": {"doubts": ["No lower charge than the stablest was tried.", "At charge 0 in cell 3, a site that was lower only by the film's own settling was passed over.", "At charge +2 in cell 3, a site that was lower only by the film's own settling was passed over.", "At charge +2 in cell 3, the film ends 1.07 eV lower in r²SCAN once the guest is taken out again, and that gain isn't counted.", "At charge +2, the cells' sites rank quite differently in PBEsol than in r²SCAN, so the mean there is probably too high, and its levels unsure."]}, "run_times": ["the guest's starting places, by geometry alone, 3 runs: 17 s each on 4 vCPUs (Intel Xeon).", "relaxations with a learned potential, and not DFT, 30 runs (121 atoms): 3 to 19 s each on one shared H100.", "relaxations at each charge, in r²SCAN at the searches' cutoff, in our DFT code, 3 runs (121 atoms): 2,607 to 4,268 s each on 8 vCPUs (AMD EPYC, AMD EPYC 9755, Intel Xeon).", "single points in r²SCAN, then r²SCAN+rVV10, then PBEsol, with the search for lower states, in our DFT code, 12 runs (120 to 121 atoms): 88 to 954 s each on 8 vCPUs (AMD EPYC, AMD EPYC 9755, Intel Xeon).", "single points in HSE06, then DD-PBE0, with the search for lower states, in our DFT code, 3 runs (120 atoms): 24 to 35 s each on one H200.", "relaxations at each charge, in r²SCAN at the searches' cutoff, in our DFT code, 2 runs (121 atoms): 999 to 1,412 s each on 4 vCPUs (AMD EPYC 9755).", "relaxations of the film with the guest taken out, in r²SCAN at the searches' cutoff, in our DFT code, 7 runs (120 atoms): 350 to 2,055 s each on 4 vCPUs (AMD EPYC 9755).", "single points in r²SCAN, with the search for lower states, in our DFT code, 7 runs (120 atoms): 49 to 601 s each on 8 vCPUs (AMD EPYC, AMD EPYC 9755).", "single points in HSE06, then DD-PBE0, with the search for lower states, in our DFT code, 9 runs (121 atoms): 24 to 39 s each on one H100.", "the free atom in r²SCAN, in our DFT code (1 atoms): 185 s on 8 vCPUs (AMD EPYC).", "the free atom in r²SCAN+rVV10, in our DFT code (1 atoms): 380 s on 8 vCPUs (AMD EPYC).", "the free atom in PBEsol, in our DFT code (1 atoms): 100 s on 8 vCPUs (AMD EPYC).", "the free atom in HSE06, in our DFT code (1 atoms): 107 s on 8 vCPUs (AMD EPYC).", "the free atom in DD-PBE0, in our DFT code (1 atoms): 71 s on 8 vCPUs (AMD EPYC).", "the guest's own crystal, relaxed in r²SCAN, in our DFT code (4 atoms): 27 s on 8 vCPUs (AMD EPYC).", "the guest's own crystal, relaxed in r²SCAN+rVV10, in our DFT code (4 atoms): 42 s on 8 vCPUs (AMD EPYC).", "the guest's own crystal, relaxed in PBEsol, in our DFT code (4 atoms): 17 s on 8 vCPUs (AMD EPYC)."]}